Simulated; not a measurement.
{"series": "Responses to fields and strains: Al0.67Sc0.33N with n Ca on cation sites and n Hf on cation sites, in a cell of 48 formula units, stress-free", "what_changes": "the number n", "about": "These values are gathered from the members' own records, and the series may have further members that aren't given here. A pair of members is compared in the methods that have both. The methods disagree on it if two put it in opposite orders, each by more than any stated margin, and it's otherwise too close to tell if one is within that margin. Signs are counted likewise. A percentage is null where the mean size is within the margin. Agreement between methods doesn't show that they're right.", "quantities": [{"quantity": "the wurtzite phase's static permittivity along c", "methods_and_checks": ["DFT, for one domain at 0 K, from structures that the learned potential PET-MAD proposed. Each functional has its own relaxations. Against measurements, the static permittivity of stress-free cells in r²SCAN+rVV10 had errors of −35 to +15% (9 values) in AlN and its alloys."], "members": [{"member": "n = 0 (Al32Sc16N48)", "r²SCAN+rVV10": 12.93, "r²SCAN": 12.89, "PBEsol": 13.91, "LDA": 13.76, "HSE06": 12.78}, {"member": "n = 1 (Al30Sc16HfCaN48)", "r²SCAN+rVV10": 13.37, "r²SCAN": 13.34, "PBEsol": 14.44, "LDA": 14.31, "HSE06": 13.2}, {"member": "n = 2 (Al28Sc16Hf2Ca2N48)", "r²SCAN+rVV10": 13.54, "r²SCAN": 13.5, "PBEsol": 14.68, "LDA": 14.59, "HSE06": 13.36}, {"member": "n = 4 (Al24Sc16Hf4Ca4N48)", "r²SCAN+rVV10": 15.88, "r²SCAN": 15.55, "PBEsol": 18.64, "LDA": 21.51, "HSE06": 15.66}], "agreement": {"margin": 0.05, "all methods": {"on_each_member's_sign": {"agree": 4, "disagree": 0}, "on_each_pair's_order": {"agree": 6, "disagree": 0}}, "r²SCAN against r²SCAN+rVV10": {"on_each_member's_sign": {"agree": 4, "disagree": 0}, "on_each_pair's_order": {"agree": 6, "disagree": 0}, "mean_difference": -0.11, "mean_absolute_difference_as_percent_of_the_mean_size": 0.8, "mean_absolute_difference_in_changes_between_members_as_percent_of_their_mean_size": 10.0}, "PBEsol against r²SCAN+rVV10": {"on_each_member's_sign": {"agree": 4, "disagree": 0}, "on_each_pair's_order": {"agree": 6, "disagree": 0}, "mean_difference": 1.49, "mean_absolute_difference_as_percent_of_the_mean_size": 10.7, "mean_absolute_difference_in_changes_between_members_as_percent_of_their_mean_size": 60.0}, "LDA against r²SCAN+rVV10": {"on_each_member's_sign": {"agree": 4, "disagree": 0}, "on_each_pair's_order": {"agree": 6, "disagree": 0}, "mean_difference": 2.11, "mean_absolute_difference_as_percent_of_the_mean_size": 15.2, "mean_absolute_difference_in_changes_between_members_as_percent_of_their_mean_size": 160.9}, "HSE06 against r²SCAN+rVV10": {"on_each_member's_sign": {"agree": 4, "disagree": 0}, "on_each_pair's_order": {"agree": 6, "disagree": 0}, "mean_difference": -0.18, "mean_absolute_difference_as_percent_of_the_mean_size": 1.3, "mean_absolute_difference_in_changes_between_members_as_percent_of_their_mean_size": 2.4}}}, {"quantity": "the wurtzite phase's e33, in C/m²", "methods_and_checks": ["DFT, for one domain at 0 K, from structures that the learned potential PET-MAD proposed. Each functional has its own relaxations. Against measurements, the constants e of stress-free cells in r²SCAN+rVV10 had errors of −13 to +24% (14 values) in AlN and its alloys."], "members": [{"member": "n = 0 (Al32Sc16N48)", "r²SCAN+rVV10": 2.52, "r²SCAN": 2.41, "PBEsol": 2.69, "LDA": 2.85, "HSE06": 2.53}, {"member": "n = 1 (Al30Sc16HfCaN48)", "r²SCAN+rVV10": 2.59, "r²SCAN": 2.47, "PBEsol": 2.77, "LDA": 2.95, "HSE06": 2.58}, {"member": "n = 2 (Al28Sc16Hf2Ca2N48)", "r²SCAN+rVV10": 2.58, "r²SCAN": 2.47, "PBEsol": 2.8, "LDA": 3.0, "HSE06": 2.58}, {"member": "n = 4 (Al24Sc16Hf4Ca4N48)", "r²SCAN+rVV10": 3.22, "r²SCAN": 3.02, "PBEsol": 3.76, "LDA": 4.54, "HSE06": 3.19}], "agreement": {"margin": 0.015, "all methods": {"on_each_member's_sign": {"agree": 4, "disagree": 0}, "on_each_pair's_order": {"agree": 5, "disagree": 0, "too_close_to_tell": 1}}, "r²SCAN against r²SCAN+rVV10": {"on_each_member's_sign": {"agree": 4, "disagree": 0}, "on_each_pair's_order": {"agree": 5, "disagree": 0, "too_close_to_tell": 1}, "mean_difference": -0.135, "mean_absolute_difference_as_percent_of_the_mean_size": 4.9, "mean_absolute_difference_in_changes_between_members_as_percent_of_their_mean_size": 13.3}, "PBEsol against r²SCAN+rVV10": {"on_each_member's_sign": {"agree": 4, "disagree": 0}, "on_each_pair's_order": {"agree": 5, "disagree": 0, "too_close_to_tell": 1}, "mean_difference": 0.277, "mean_absolute_difference_as_percent_of_the_mean_size": 10.2, "mean_absolute_difference_in_changes_between_members_as_percent_of_their_mean_size": 54.5}, "LDA against r²SCAN+rVV10": {"on_each_member's_sign": {"agree": 4, "disagree": 0}, "on_each_pair's_order": {"agree": 5, "disagree": 0, "too_close_to_tell": 1}, "mean_difference": 0.608, "mean_absolute_difference_as_percent_of_the_mean_size": 22.3, "mean_absolute_difference_in_changes_between_members_as_percent_of_their_mean_size": 143.6}, "HSE06 against r²SCAN+rVV10": {"on_each_member's_sign": {"agree": 4, "disagree": 0}, "on_each_pair's_order": {"agree": 5, "disagree": 0, "too_close_to_tell": 1}, "mean_difference": -0.0075, "mean_absolute_difference_as_percent_of_the_mean_size": 0.5, "mean_absolute_difference_in_changes_between_members_as_percent_of_their_mean_size": 6.2}}}, {"quantity": "the wurtzite phase's d33 with its plane clamped, in pm/V", "methods_and_checks": ["DFT, for one domain at 0 K, from structures that the learned potential PET-MAD proposed. Each functional has its own relaxations. Against measurements, the constants d of stress-free cells in r²SCAN+rVV10 had errors of −22 to +28% (9 values) in AlN and its alloys."], "members": [{"member": "n = 0 (Al32Sc16N48)", "r²SCAN+rVV10": 12.06, "r²SCAN": 11.32, "PBEsol": 14.52, "LDA": 15.29, "HSE06": 12.17}, {"member": "n = 1 (Al30Sc16HfCaN48)", "r²SCAN+rVV10": 13.03, "r²SCAN": 12.22, "PBEsol": 15.91, "LDA": 16.81, "HSE06": 13.08}, {"member": "n = 2 (Al28Sc16Hf2Ca2N48)", "r²SCAN+rVV10": 13.6, "r²SCAN": 12.71, "PBEsol": 16.91, "LDA": 18.2, "HSE06": 13.57}, {"member": "n = 4 (Al24Sc16Hf4Ca4N48)", "note": "Its own record lists a doubt. The wurtzite phase's softest strain has a modulus of 49 GPa in r²SCAN+rVV10, 53 GPa in r²SCAN, 27 GPa in PBEsol, 12 GPa in LDA and 51 GPa in HSE06, so the constants d that involve it are uncertain.", "r²SCAN+rVV10": 21.6, "r²SCAN": 19.54, "PBEsol": 31.91, "LDA": 43.58, "HSE06": 21.49}], "agreement": {"margin": 0.05, "all methods": {"on_each_member's_sign": {"agree": 4, "disagree": 0}, "on_each_pair's_order": {"agree": 6, "disagree": 0}}, "r²SCAN against r²SCAN+rVV10": {"on_each_member's_sign": {"agree": 4, "disagree": 0}, "on_each_pair's_order": {"agree": 6, "disagree": 0}, "mean_difference": -1.12, "mean_absolute_difference_as_percent_of_the_mean_size": 7.5, "mean_absolute_difference_in_changes_between_members_as_percent_of_their_mean_size": 13.8}, "PBEsol against r²SCAN+rVV10": {"on_each_member's_sign": {"agree": 4, "disagree": 0}, "on_each_pair's_order": {"agree": 6, "disagree": 0}, "mean_difference": 4.74, "mean_absolute_difference_as_percent_of_the_mean_size": 31.4, "mean_absolute_difference_in_changes_between_members_as_percent_of_their_mean_size": 82.2}, "LDA against r²SCAN+rVV10": {"on_each_member's_sign": {"agree": 4, "disagree": 0}, "on_each_pair's_order": {"agree": 6, "disagree": 0}, "mean_difference": 8.4, "mean_absolute_difference_as_percent_of_the_mean_size": 55.7, "mean_absolute_difference_in_changes_between_members_as_percent_of_their_mean_size": 195.5}, "HSE06 against r²SCAN+rVV10": {"on_each_member's_sign": {"agree": 4, "disagree": 0}, "on_each_pair's_order": {"agree": 6, "disagree": 0}, "mean_difference": 0.005, "mean_absolute_difference_as_percent_of_the_mean_size": 0.5, "mean_absolute_difference_in_changes_between_members_as_percent_of_their_mean_size": 2.5}}}, {"quantity": "the wurtzite phase's thickness coupling kt², in %", "methods_and_checks": ["DFT, for one domain at 0 K, from structures that the learned potential PET-MAD proposed. Each functional has its own relaxations. Against measurements, the coupling of stress-free cells in r²SCAN+rVV10 had errors of −4 to +94% (7 values) in AlN and its alloys."], "members": [{"member": "n = 0 (Al32Sc16N48)", "r²SCAN+rVV10": 21.0, "r²SCAN": 19.3, "PBEsol": 24.0, "LDA": 26.4, "HSE06": 21.4}, {"member": "n = 1 (Al30Sc16HfCaN48)", "r²SCAN+rVV10": 22.2, "r²SCAN": 20.4, "PBEsol": 25.6, "LDA": 28.1, "HSE06": 22.4}, {"member": "n = 2 (Al28Sc16Hf2Ca2N48)", "r²SCAN+rVV10": 22.7, "r²SCAN": 20.8, "PBEsol": 26.7, "LDA": 29.7, "HSE06": 22.8}, {"member": "n = 4 (Al24Sc16Hf4Ca4N48)", "r²SCAN+rVV10": 33.1, "r²SCAN": 30.0, "PBEsol": 42.1, "LDA": 50.9, "HSE06": 33.1}], "agreement": {"margin": 0.15, "all methods": {"on_each_member's_sign": {"agree": 4, "disagree": 0}, "on_each_pair's_order": {"agree": 6, "disagree": 0}}, "r²SCAN against r²SCAN+rVV10": {"on_each_member's_sign": {"agree": 4, "disagree": 0}, "on_each_pair's_order": {"agree": 6, "disagree": 0}, "mean_difference": -2.12, "mean_absolute_difference_as_percent_of_the_mean_size": 8.6, "mean_absolute_difference_in_changes_between_members_as_percent_of_their_mean_size": 11.7}, "PBEsol against r²SCAN+rVV10": {"on_each_member's_sign": {"agree": 4, "disagree": 0}, "on_each_pair's_order": {"agree": 6, "disagree": 0}, "mean_difference": 4.85, "mean_absolute_difference_as_percent_of_the_mean_size": 19.6, "mean_absolute_difference_in_changes_between_members_as_percent_of_their_mean_size": 50.5}, "LDA against r²SCAN+rVV10": {"on_each_member's_sign": {"agree": 4, "disagree": 0}, "on_each_pair's_order": {"agree": 6, "disagree": 0}, "mean_difference": 9.02, "mean_absolute_difference_as_percent_of_the_mean_size": 36.5, "mean_absolute_difference_in_changes_between_members_as_percent_of_their_mean_size": 104.1}, "HSE06 against r²SCAN+rVV10": {"on_each_member's_sign": {"agree": 4, "disagree": 0}, "on_each_pair's_order": {"agree": 6, "disagree": 0}, "mean_difference": 0.175, "mean_absolute_difference_as_percent_of_the_mean_size": 0.7, "mean_absolute_difference_in_changes_between_members_as_percent_of_their_mean_size": 3.5}}}, {"quantity": "the wurtzite phase's C33, in GPa", "methods_and_checks": ["DFT, for one domain at 0 K, from structures that the learned potential PET-MAD proposed. Each functional has its own relaxations. Against measurements, the stiffness of stress-free cells in r²SCAN+rVV10 had errors of −16 to +14% (19 values) in AlN and its alloys."], "members": [{"member": "n = 0 (Al32Sc16N48)", "r²SCAN+rVV10": 209.0, "r²SCAN": 213.0, "PBEsol": 185.0, "LDA": 187.0, "HSE06": 208.0}, {"member": "n = 1 (Al30Sc16HfCaN48)", "r²SCAN+rVV10": 198.0, "r²SCAN": 202.0, "PBEsol": 174.0, "LDA": 176.0, "HSE06": 198.0}, {"member": "n = 2 (Al28Sc16Hf2Ca2N48)", "r²SCAN+rVV10": 190.0, "r²SCAN": 194.0, "PBEsol": 165.0, "LDA": 165.0, "HSE06": 190.0}, {"member": "n = 4 (Al24Sc16Hf4Ca4N48)", "r²SCAN+rVV10": 149.0, "r²SCAN": 155.0, "PBEsol": 118.0, "LDA": 104.0, "HSE06": 149.0}], "agreement": {"margin": 1.5, "all methods": {"on_each_member's_sign": {"agree": 4, "disagree": 0}, "on_each_pair's_order": {"agree": 6, "disagree": 0}}, "r²SCAN against r²SCAN+rVV10": {"on_each_member's_sign": {"agree": 4, "disagree": 0}, "on_each_pair's_order": {"agree": 6, "disagree": 0}, "mean_difference": 4.5, "mean_absolute_difference_as_percent_of_the_mean_size": 2.4, "mean_absolute_difference_in_changes_between_members_as_percent_of_their_mean_size": 3.2}, "PBEsol against r²SCAN+rVV10": {"on_each_member's_sign": {"agree": 4, "disagree": 0}, "on_each_pair's_order": {"agree": 6, "disagree": 0}, "mean_difference": -26.0, "mean_absolute_difference_as_percent_of_the_mean_size": 13.9, "mean_absolute_difference_in_changes_between_members_as_percent_of_their_mean_size": 11.7}, "LDA against r²SCAN+rVV10": {"on_each_member's_sign": {"agree": 4, "disagree": 0}, "on_each_pair's_order": {"agree": 6, "disagree": 0}, "mean_difference": -28.5, "mean_absolute_difference_as_percent_of_the_mean_size": 15.3, "mean_absolute_difference_in_changes_between_members_as_percent_of_their_mean_size": 38.3}, "HSE06 against r²SCAN+rVV10": {"on_each_member's_sign": {"agree": 4, "disagree": 0}, "on_each_pair's_order": {"agree": 6, "disagree": 0}, "mean_difference": -0.25, "mean_absolute_difference_as_percent_of_the_mean_size": 0.1, "mean_absolute_difference_in_changes_between_members_as_percent_of_their_mean_size": 1.6}}}]}